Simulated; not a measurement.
{"property": "binding energies and charge levels of a defect pair", "host": "crystalline InGaZnO₄, with Ga and Zn ordered in rows", "formula": "InGaZnO4", "space_group": "P2/m", "defect": "Hf on a site of In next to Sn on a site of In", "symbol": "Hf_In–Sn_In", "method": "The defects' values and the gaps are calculated by DFT, and not measured. The main ones are the hybrid HSE06's, with PBE0's and r²SCAN's beside them where those were obtained. The program is the DFT code, a plane-wave PAW code, at 420 eV, with one mean-value k-point in each supercell. In every functional the cell is held at r²SCAN's lattice, and the host's sites and the distances between them are r²SCAN's. At each charge r²SCAN relaxed many starts in the small cell (sites, bonds made or broken, spins and random moves), and the best of those in the main cell. HSE06 then relaxed the best few at the charges that might be stable, with further starts where a carrier might settle on one atom. PBE0, whose gap is wider, relaxed HSE06's lowest states again. Charged cells have Kumagai and Oba's correction (Phys. Rev. B 89, 195205), by our own code, with the static permittivity. Band edges are the perfect crystal's in the same functional, a hybrid's from a coarse mesh plus r²SCAN's change to a fine one, and they aren't shifted to the measured gap. As a check of the size, r²SCAN's lowest structures were relaxed again in the large cell. There is no spin–orbit coupling, dispersion term or vibrational energy. Each run's spin is collinear and fixed. Open shells with no net spin were tried only on dangling bonds in a covalent crystal, or where some moments had turned over by themselves. Holes on separate anions were mostly tried only with parallel spins, so their net spin is undecided.", "known_error": "Against 60 measured levels of pairs, most of them in Si and none a deep one in an oxide, this method's HSE06 missed by 0.09 eV on average and by at most 0.42, so close levels or spins may be in the wrong order, and 14 of the 60 came out metastable or at or beyond a band's edge. Against 18 measured binding energies HSE06 missed by 0.21 eV on average and by at most 0.74, nearly always binding too strongly. Other functionals' values weren't checked against measurements. Levels in wide-gap oxides and nitrides are probably less sure, since they move with the share of exact exchange. The large cell moved about 95% of r²SCAN's levels and bindings by 0.09 eV or less, though it tends to move a layered host's further. Searching 61 defects again, with three times the random moves, found a lower state in HSE06 for 5 of them, by 0.2 to 0.5 eV, and at 7 of 183 stable charges.", "definitions": "The two parts are nearest neighbours of their kinds of site, and an interstitial lies beside its partner or on an atom beside it. A binding energy is the separate parts' energy less the pair's, so it's positive where they attract. At a fixed charge the parts share it in the cheapest way that their counted states allow, which may leave a hole (h⁺) or an electron (e⁻) to the crystal. At a given Fermi level each has its own stable charge, and electrons come and go at that level. A neutral defect is the lowest of its neutral state and its charged ones with their carriers given to the crystal, at the band's edge or self-trapped. Each charge has the lowest sites, shape and spin that were found for it, so a level may join states on unlike sites. Levels are thermodynamic. Stable charges, structures and unlabelled values are HSE06's. A level at or just beyond an edge is of a localised state, and may lie inside the real gap, above all where HSE06's is too narrow. Another functional's values are for the same charges, from its own valence band, and may lie outside its own gap. They're left out where no such state was obtained in it, or its lowest isn't counted. A state isn't counted if a carrier has over 30% of its weight spread on the far half of the atoms, so shallow, hydrogen-like levels are missing, and such a donor or acceptor shows as charged across the gap. Nor is one in which the host breaks down at an extreme charge, by joining its anions with more holes than the parts bring or by further atoms leaving their sites, though most that have a milder charge's shape do count, as do most pairs with v_O at +2. Such states weren't searched in full. A state's energy is its cell's less the perfect cell's, with its electrons exchanged at the valence band's top and no reservoir for its atoms. Its nearest atoms are in Å from its middle. An atom's moment is the spin in its share of the cell, which can be a neighbour's dangling bond's. A small v is a vacancy.", "notes_with_values_in_HSE06_unless_they_name_another_method": [], "band_gap_eV": {"HSE06": 2.98, "PBE0": 3.68, "r2SCAN": 1.78}, "binding_energies": {"at_fixed_charge": [{"reaction": "Hf_In(+1) + Sn_In(+1) → Hf_In–Sn_In(+2)", "binding_eV": {"HSE06": -0.27, "PBE0": -0.27, "r2SCAN": -0.28, "r2SCAN_in_the_large_cell": -0.28}}], "by_fermi_level_in_HSE06": [{"fermi_level": "the valence band's top", "reaction": "Hf_In(+1) + Sn_In(+1) → Hf_In–Sn_In(+2)", "binding_eV": {"HSE06": -0.27}}, {"fermi_level": "mid-gap", "reaction": "Hf_In(+1) + Sn_In(+1) → Hf_In–Sn_In(+2)", "binding_eV": {"HSE06": -0.27}}, {"fermi_level": "the conduction band's bottom", "reaction": "Hf_In(+1) + Sn_In(+1) → Hf_In–Sn_In(+2)", "binding_eV": {"HSE06": -0.27}}], "between_neutral_defects_in_HSE06": {"binding_eV": {"HSE06": -0.27}, "with_their_carriers_in_the_crystal": ["Hf_In–Sn_In(+2)", "Hf_In(+1)", "Sn_In(+1)"]}}, "stable_charges_in_HSE06": [2], "charge_transition_levels": [], "parts_alone": {"Hf_In": {"stable_charges_in_HSE06": [1], "charge_transition_levels": []}, "Sn_In": {"stable_charges_in_HSE06": [1], "charge_transition_levels": []}}, "states": [{"method": "HSE06", "charge": 2, "stable_for_fermi_levels_eV": [0.0, 2.98], "net_spin_μB": 0, "structure": "One Hf lies 0.40 Å from a 6-fold site of In, with 7 O at 2.06 to 2.31 Å. One Sn lies on a 6-fold site of In, with 6 O at 2.06 to 2.13 Å. Those two atoms are 3.36 Å apart.", "energy_eV": {"HSE06": -10556.415}, "of_which_Kumagai_Oba_correction_eV": 0.69, "nearest_atoms": ["Hf 0.84 -1.44 0.20", "Sn -0.84 1.44 -0.20", "O 0.78 -3.40 0.82", "O -0.80 3.25 -1.19", "O -2.43 2.32 0.79", "O -0.90 -0.37 0.80", "O 0.76 0.43 -1.08", "O 2.55 -0.40 0.87", "O -2.40 0.53 -1.29", "O 0.74 2.33 0.91", "O 2.35 -2.28 -1.08", "O -0.73 -2.31 -1.18", "O 0.88 -1.39 2.52"], "next_state_found": {"method": "HSE06", "higher_by_eV": {"HSE06": 0.04}, "net_spin_μB": 0, "structure": "One Hf lies 0.39 Å from a 6-fold site of In, with 7 O at 2.06 to 2.30 Å. One Sn lies on a 6-fold site of In, with 6 O at 2.06 to 2.12 Å. Those two atoms are 3.37 Å apart."}}], "search": {"charges_tried": [0, 1, 2], "r2SCAN_relaxations_in_the_small_cell": 200, "r2SCAN_relaxations_in_the_main_cell": 12, "HSE06_relaxations": 3}, "host_crystal": {"lattice": "relaxed in r²SCAN", "primitive_cell_Å": ["6.6339 0.0247 0.0277", "-1.6478 2.8541 0.0000", "1.6985 0.9806 8.6079"], "atoms_Å": ["Ga 1.6543 2.8578 0.0470", "In 1.6927 2.8800 5.5759", "Ga 0.0327 1.9216 2.4968", "O 1.6350 2.8467 2.2002", "O 0.0520 1.9327 0.3436", "O 6.6606 1.9428 4.4664", "O 5.0066 0.9878 6.7130", "Zn 1.6929 0.9774 8.5639", "In 5.0097 2.8923 5.5897", "Zn 3.3403 1.9285 2.5878", "O 5.0529 2.9173 2.3209", "O 3.2680 1.8868 0.2505", "O 3.3670 1.9440 4.5695", "O 1.6662 0.9620 6.5822"], "static_permittivity_in_r2SCAN_xx_yy_zz": [9.2, 9.1, 17.2], "supercells": {"small": {"atoms": 84, "nearest_image_Å": 9.9}, "main": {"atoms": 168, "nearest_image_Å": 13.2, "matrix": [[-2, -3, 1], [0, 3, -1], [-1, -3, -1]], "k_point": [0.147, 0.187, -0.292]}, "large": {"atoms": 336, "nearest_image_Å": 17.3}}}, "run_times": ["search of many r²SCAN relaxations, four at a time, in the small cell, 7 runs (84 atoms): 496 to 1,780 s each on 16 vCPUs (AMD EPYC).", "r²SCAN relaxation, in the main cell, 13 runs: 75 to 222 s each on 8 vCPUs (AMD EPYC).", "HSE06 band edges, in the primitive cell (14 atoms): 20 s on 32 vCPUs (AMD EPYC).", "r²SCAN band edges, in the primitive cell, 2 runs (14 atoms): 8 to 75 s each on 32 vCPUs (AMD EPYC).", "HSE06 relaxation, in the main cell, 4 runs: 7 s each on one H100.", "r²SCAN relaxation, in the large cell: 64 s on 32 vCPUs (AMD EPYC).", "r²SCAN relaxation, in the large cell: 8 s on one H100.", "PBE0 relaxation, in the main cell, 2 runs: 7 s each on one H100.", "PBE0 band edges, in the primitive cell (14 atoms): 19 s on 32 vCPUs (AMD EPYC)."]}